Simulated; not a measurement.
{"formula": "Cu2GeS3", "space_group": "Imm2", "property": "Bader charges", "method": {"name": "r²SCAN, with Bader's analysis of the density", "program": "our DFT code", "known_error": "In our tests on over 100 crystals, our DFT code's and VASP's mean charges of an element differed by 0.01 e in the median, and by about 0.3 e at most, in perchlorates, where our DFT code's match a calculation with all the electrons."}, "notes": ["A Bader charge is not an oxidation state: in a salt it's usually smaller, and in an alloy it also counts how the atoms share the space.", "Our own script averages the atoms' charges, and gives any maximum of the density on a bond between two like atoms of a non-metal or metalloid to those atoms.", "Electrons between the atoms, as in an electride, count as an atom's unless the density has a maximum there.", "The remaining notes are on the crystal's structure and ground state.", "r²SCAN puts Cu's and Ag's filled d levels too high, so such a compound's gap is typically 0.6 to 1.1 eV too narrow, and can close."], "values": {"mean_charges_e": {"Cu": 0.55, "Ge": 1.29, "S": -0.8}, "mean_basin_volumes_Å3": {"Cu": 13.5, "Ge": 13.9, "S": 23.0}}, "structure": {"cell": {"a": 3.748, "b": 11.104, "c": 5.277}, "sites": [["Cu", "4d", 0, 0.3334, 0], ["Ge", "2a", 0, 0, 0.0305], ["S", "2b", 0, 0.5, 0.2591], ["S", "4d", 0, 0.1678, 0.2563]], "relaxed_in": "r²SCAN", "starting_structure": "a calculated one from the Materials Project"}, "ground_state": {"method": "r²SCAN", "program": "our DFT code", "energy_above_hull_meV_per_atom": 11, "magnetic_order": "none"}, "run_times": {"this_property": ["Our DFT code, r²SCAN single point with Bader charges (6 atoms, 960 k-points): 20 s on 4 vCPUs (AMD EPYC)."]}}